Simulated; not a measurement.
{"reaction": "[Cr(OH)(H₂O)₅]²⁺ + H⁺ + e⁻ ⇌ [Cr(H₂O)₆]²⁺", "what": "Reduction of Cr(III) with only water's ligands, at a net charge of +2, to Cr(II), with a proton for each electron", "about": "An equilibrium in water at 25 °C and infinite dilution, of the sort that decides what wet etches, cleans and polishes dissolve and keep in solution. A complex here has one central atom, and is given in its lowest form found, with whatever number of bound waters that has. Ions and ligands are crossed to fill series, so many of these species would really precipitate, polymerise or react further, or form too slowly to be seen, and none of that is considered.", "series": ["Reduction of M(III) with only water's ligands, at a net charge of +2, to M(II), with a proton for each electron", "Reduction of Cr(III) with only water's ligands, at a net charge of q, to Cr(II), with a proton for each electron"], "method": {"solvent": "There are two models of the water, both inside a continuum. The fuller one gives each solute 12 explicit outer waters, beyond any that are bound to its centre. The other has no outer waters. The continuum has no hydrogen bonds, and hydrates small or highly charged ions too weakly, so without outer waters a reaction that neutralises charge is often too favourable by many powers of ten.", "structures": "The learned potential OrbMol-v2, with a cheap continuum and corrections from DFT, searched the number of bound waters, the donors, the protons' places, the shape and the conformation. The lowest forms were then relaxed in B3LYP-D4 by PySCF, in C-PCM water with SMD's radii, with def2-SVP on H to F, def2-TZVP on heavier atoms (less the main groups' f functions), and diffuse functions on N, chalcogens and halogens. They were ranked by their free energy in ωB97M-V, the main method, less 8 kJ/mol for each bound water, which is our estimate of its gain from outer waters. The lowest was given outer waters, as were any close second and any likely form with one or two more bound waters, which may last only among outer ones. The lowest of those was then taken, by that method and the potential's vibrations, or by DFT's own where those were in doubt. It's used in every method. The model with no outer waters uses the form from which that cluster was begun, which needn't be its own lowest. Except under its clusters, a species is described below as it is with no outer waters.", "outer_waters": "The learned potential searched about 250 arrangements of the outer waters on that form, and B3LYP-D4 relaxed the whole of the likeliest cluster in which the solute keeps its protons and ligands. Its vibrations are from one-sided differences of DFT's forces, less the potential's estimate of their anharmonic error. A solute X has the chemical potential of X(H₂O)₁₂, less that of (H₂O)₁₂ at a twelfth of the liquid's concentration. One minimum so stands for the liquid's many arrangements. Bound waters may come off as it relaxes, which leaves more than 12 outer ones, and those further ones are subtracted at water's own chemical potential. The solute's conformation isn't searched again among the waters, so it may keep an inner hydrogen bond that they would really open. A free ligand, or an ion with only water's ligands, usually has the mean of two or three independent searches. Any CCSD(T) value with outer waters is ωB97M-V's, plus what CCSD(T) changes in the reaction without them, in which each proton is for this counted as H₃O⁺ less H₂O. There is none if a species has another form among the waters.", "free_energies": "All methods share the terms for nuclear motion: a rigid rotor with B3LYP-D4's unscaled harmonic vibrations, from differences of its forces, with Grimme's free-rotor entropy for modes under about 100 cm⁻¹. Small imaginary wavenumbers, which waters' nearly free turns often give, count as real. The terms include the spin's multiplicity and the symmetry number, which for a complex and its clusters is that of its donors on the nearest ideal polyhedron, halved if it's chiral and its ligand isn't. A linear complex has the whole molecule's, if that is larger. Other forms, conformers and orbital degeneracy aren't counted. Solutes are at 1 mol/L, and water is the pure liquid.", "stand_ins": "So it searched again, with a closed-shell element standing in for the centre, for the outer waters of [Cr(H₂O)₆]²⁺. DFT relaxed both results with the real element, and the second was taken if it was clearly lower or a new form.", "energies": "Final energies are single points by PySCF, in the def2-TZVPD basis with density fitting, in SMD's continuum of water at 25 °C, with SMD18's radii for Br and I and at least 2 Å for each metal. Elements past Kr have def2's scalar-relativistic core potentials, and there is no other relativity, no spin–orbit coupling and no counterpoise correction. The second continuum is C-PCM, with 1.2 times the van der Waals radii (1.32 Å for H, and at least 2.4 Å for metals) and no surface tensions. The values in a vacuum are on the same structures. There most ions with two or more negative charges don't bind their last electrons, which only the basis holds in. Open shells are unrestricted. Several fillings of the centre's open shell were tried where its levels lie close.", "water": "With outer waters, a water molecule's chemical potential is the step from (H₂O)₁₂ to (H₂O)₁₃, by the means of about 16 searches of each. Without them, it's that of one molecule in the continuum, at 55.34 mol/L.", "electrons": "The electron is at the standard hydrogen electrode, with H₂ gas at 1 bar calculated in the same method.", "properties": "Charges, spins and Wiberg's bond orders are of ωB97M-V's orbitals in SMD, in intrinsic atomic orbitals that are built on the free atoms' Hartree–Fock orbitals. The frontier levels are that calculation's too, where the lowest empty one is often a diffuse state, and the dipole is about the centre of mass.", "tests": "Of 464 species that were searched again with twice the starts, 13 came out over 14 kJ/mol lower with outer waters, which is 2.5 powers of ten in a constant, and 13 as much higher. The largest fall was 25 kJ/mol. Of 925 searches of outer waters on ions that had several, 1 ended over 25 kJ/mol above their middle one, or the lower of two. Such a stray is left out, but wouldn't be noticed in a complex with a ligand, which nearly always has only one. In 189 reactions with no outer waters, ωB97M-V/def2-QZVPPD was 2.9 kJ/mol from the main method on average (4.2% of their free energies' mean size). In 189 reactions with no outer waters, ωB97M-V by Psi4 was 0.9 kJ/mol from the main method on average (1.3% of their free energies' mean size).", "runs": "The runs below include those on rival forms, whose warnings needn't apply to the forms that are used."}, "results": [{"model": "with 12 outer waters", "equation": "[Cr(OH)(H₂O)₅]²⁺ + H⁺ + e⁻ ⇌ [Cr(H₂O)₆]²⁺", "known_error": "Against 76 potentials that were measured, or follow from measured constants, ωB97M-V's values with 12 outer waters were 0.20 V off on average (34% of their mean size), with a mean error of +0.12. The other methods' average misses were: PBE0-D3(BJ) 0.19, r²SCAN-D4 0.31, CCSD(T) 0.08 (on 12). Between like-charged cases that differ only in the ion or the ligand, the 104 changes were off by 35% of their measured mean size, and 96% of the 83 of 0.2 V or more had the right sign. Within one oxidation state, the 46 changes were off by 14% of their measured mean size, and 100% of the 35 of 0.2 V or more had the right sign. The check of ωB97M-V, whose marks were 0.3 V, 50% and 85%, was passed. For the 7 with this case's charges, the mean error was +0.11, with a standard deviation of 0.21. For the 4 with this ion, the mean error was −0.08. For the 47 with only water's ligands, the mean error was +0.14, with a standard deviation of 0.27.", "scatter": "Independent searches of one solute's outer waters scatter by about 6 kJ/mol, which here is a standard deviation of about 0.05 in the value.", "standard potential against the hydrogen electrode, in V": {"ωB97M-V": -0.26, "PBE0-D3(BJ)": -0.28, "r²SCAN-D4": -0.88}, "agreement": "The 3 methods agree in sign, and span 0.62, or 238% of ωB97M-V's value. They share the structures and the model of the water, whose errors aren't in that spread."}, {"model": "with no outer waters", "equation": "[Cr(OH)(H₂O)₅]²⁺ + H⁺ + e⁻ ⇌ [Cr(H₂O)₆]²⁺", "known_error": "Against 76 potentials that were measured, or follow from measured constants, ωB97M-V's values with no outer waters were 0.47 V off on average (83% of their mean size), with a mean error of +0.43. The other methods' average misses were: PBE0-D3(BJ) 0.36, r²SCAN-D4 0.27, LC-ωPBE-D3(BJ) 0.44, CCSD(T) 0.29 (on 12). Between like-charged cases that differ only in the ion or the ligand, the 104 changes were off by 29% of their measured mean size, and 99% of the 83 of 0.2 V or more had the right sign. Within one oxidation state, the 46 changes were off by 18% of their measured mean size, and 100% of the 35 of 0.2 V or more had the right sign. The check of ωB97M-V, whose marks were 0.3 V, 50% and 85%, was missed. For the 7 with this case's charges, the mean error was +0.40, with a standard deviation of 0.06. For the 4 with this ion, the mean error was +0.47. For the 47 with only water's ligands, the mean error was +0.43, with a standard deviation of 0.37.", "standard potential against the hydrogen electrode, in V": {"ωB97M-V": 0.22, "PBE0-D3(BJ)": 0.18, "r²SCAN-D4": -0.41, "LC-ωPBE-D3(BJ)": 0.28}, "agreement": "The 4 methods differ in sign, and span 0.69, or 314% of ωB97M-V's value. They share the structures and the model of the water, whose errors aren't in that spread.", "in_another_continuum": {"ωB97M-V in C-PCM": 0.44}}], "change_per_unit_of_pH_V": -0.059, "free_energy's_parts_kJ_per_mol, with H₂ as the reductant": {"ωB97M-V energy in a vacuum": -105.0, "ωB97M-V SMD solvation": 77.3, "B3LYP-D4 nuclear motion, with spin and symmetry": 6.9, "total with no outer waters": -20.9, "ωB97M-V change to the model with outer waters": 45.9, "total with 12 outer waters": 25.0}, "species": [{"species": "[Cr(OH)(H₂O)₅]²⁺", "spin": "quartet", "spins_tried": ["quartet"], "ωB97M-V_⟨S²⟩": 3.766, "coordination_number": 6, "shape": "octahedral", "opposite_each_other": ["H₂O and H₂O", "H₂O and H₂O", "H₂O and OH"], "bonds_to_the_centre": [{"donor": "OH", "B3LYP-D4_lengths_Å": [1.85], "ωB97M-V_bond_orders": [0.72]}, {"donor": "H₂O", "B3LYP-D4_lengths_Å": [2.021, 2.022, 2.027, 2.029, 2.077], "ωB97M-V_bond_orders": [0.33, 0.33, 0.33, 0.33, 0.25]}], "ωB97M-V_charges_e": {"Cr": 1.58, "H₂O, on average": 0.19, "OH": -0.53}, "ωB97M-V_spin_on_the_centre": 2.9, "most_positive_proton": {"on": "O", "ωB97M-V_charge_e": 0.449, "B3LYP-D4_bond_length_Å": 0.974}, "ωB97M-V_levels_eV": {"highest filled": -10.37, "lowest empty": 0.119}, "ωB97M-V_dipole_D": 5.95, "ωB97M-V_SMD_solvation_energy_kJ_per_mol": -966.4, "B3LYP-D4_zero_point_energy_kJ_per_mol": 363.7, "symmetry_number": 4, "searched": {"relaxations by the learned potential": 264, "constitutions ranked by DFT": 5, "forms that DFT began to relax": 5}, "B3LYP-D4_harmonic_wavenumbers_cm⁻¹": "66 83 100 109 135 142 147 150 162 181 185 196 202 222 226 360 367 409 416 436 446 464 466 494 503 609 664 684 690 720 727 783 1576 1577 1587 1590 1591 3715 3716 3717 3721 3730 3783 3788 3788 3792 3794 3804", "B3LYP-D4_atoms_Å": "Cr 0.000 0.000 0.000; O -0.650 -0.507 1.907; O 0.284 -1.971 -0.377; O 0.712 0.489 -1.636; O -1.904 -0.174 -0.654; O 1.861 0.103 0.801; O -0.426 1.918 0.477; H -2.072 -0.837 -1.346; H 0.059 0.554 -2.350; H -1.595 -0.714 2.004; H 1.945 0.513 1.680; H 0.087 2.598 0.007; H -0.378 -2.597 -0.036; H 0.444 -2.209 -1.307; H -0.168 -1.207 2.379; H 2.536 0.520 0.237; H -2.334 0.649 -0.949; H -0.412 2.158 1.421", "its_clusters_with_outer_waters": [{"hydrogen_bonds_given_to_the_outer_waters": 11, "hydrogen_bonds_taken_from_them": 2, "ωB97M-V_charge_on_them_e": 0.65, "B3LYP-D4_bonds_to_the_centre_Å": {"OH": [1.93], "H₂O": [1.996, 2.007, 2.015, 2.02, 2.033]}, "ωB97M-V_chemical_potential_less_that_with_no_outer_waters_kJ_per_mol": -61.4}, {"hydrogen_bonds_given_to_the_outer_waters": 11, "hydrogen_bonds_taken_from_them": 4, "ωB97M-V_charge_on_them_e": 0.63, "B3LYP-D4_bonds_to_the_centre_Å": {"OH": [1.919], "H₂O": [1.997, 2.007, 2.023, 2.027, 2.057]}, "ωB97M-V_chemical_potential_less_that_with_no_outer_waters_kJ_per_mol": -65.2}, {"hydrogen_bonds_given_to_the_outer_waters": 11, "hydrogen_bonds_taken_from_them": 4, "ωB97M-V_charge_on_them_e": 0.64, "B3LYP-D4_bonds_to_the_centre_Å": {"OH": [1.922], "H₂O": [2.001, 2.019, 2.022, 2.038, 2.041]}, "ωB97M-V_chemical_potential_less_that_with_no_outer_waters_kJ_per_mol": -65.1}], "the_first_cluster's_B3LYP-D4_atoms_Å": "Cr 0.000 0.000 0.000; O -0.637 -1.192 1.520; O 0.529 -1.632 -1.041; O 0.646 1.117 -1.435; O -1.870 -0.102 -0.759; O 1.825 0.007 0.807; O -0.610 1.606 1.053; H -1.950 -0.823 -1.440; H 0.264 0.860 -2.297; H -1.184 -0.784 2.249; H 2.028 0.040 1.779; H -0.520 2.465 0.575; H 1.099 -2.332 -0.618; H -0.143 -2.021 -1.651; H 0.047 -1.761 1.962; H 2.554 0.399 0.271; H -2.161 0.732 -1.221; H -0.273 1.710 1.986; O -1.545 -1.900 -2.702; H -1.362 -1.181 -3.348; H -2.157 -2.547 -3.128; O -0.895 0.529 -3.834; H -0.719 0.850 -4.731; H -1.546 1.154 -3.447; O 1.330 -2.672 2.624; H 1.116 -3.479 3.115; H 1.777 -2.960 1.788; O -3.242 -3.758 -3.788; H -2.900 -4.163 -4.601; H -4.105 -3.394 -4.043; O 0.161 1.615 3.599; H 0.371 2.411 4.109; H 0.940 1.013 3.670; O 4.355 -1.676 -0.782; H 4.767 -2.032 -1.584; H 4.001 -0.796 -1.043; O 2.173 -0.222 3.431; H 3.058 -0.173 3.823; H 1.949 -1.181 3.350; O -1.975 -0.126 3.570; H -2.794 0.325 3.312; H -1.326 0.595 3.739; O -2.461 2.120 -2.149; H -1.868 2.807 -1.762; H -3.350 2.505 -2.181; O 2.316 -3.202 0.137; H 2.443 -4.118 -0.151; H 3.110 -2.696 -0.189; O 3.270 0.841 -1.292; H 3.749 1.681 -1.358; H 2.311 1.032 -1.514; O -0.410 3.449 -0.911; H 0.136 2.664 -1.224; H 0.115 4.247 -1.065"}, {"species": "[Cr(H₂O)₆]²⁺", "spin": "quintet", "spins_tried": ["quintet"], "ωB97M-V_⟨S²⟩": 6.005, "coordination_number": 6, "shape": "octahedral", "bonds_to_the_centre": [{"donor": "H₂O", "B3LYP-D4_lengths_Å": [2.092, 2.093, 2.095, 2.095, 2.413, 2.415], "ωB97M-V_bond_orders": [0.25, 0.25, 0.25, 0.25, 0.11, 0.11]}], "ωB97M-V_charges_e": {"Cr": 1.3, "H₂O, on average": 0.12}, "ωB97M-V_spin_on_the_centre": 3.88, "most_positive_proton": {"on": "O", "ωB97M-V_charge_e": 0.441, "B3LYP-D4_bond_length_Å": 0.972}, "ωB97M-V_levels_eV": {"highest filled": -8.151, "lowest empty": 0.286}, "ωB97M-V_dipole_D": 3.46, "ωB97M-V_SMD_solvation_energy_kJ_per_mol": -889.1, "B3LYP-D4_zero_point_energy_kJ_per_mol": 378.2, "B3LYP-D4_symmetric_stretch_of_the_bonds_to_the_centre_cm⁻¹": 348, "symmetry_number": 24, "searched": {"relaxations by the learned potential": 396, "constitutions ranked by DFT": 15, "forms that DFT began to relax": 12}, "other_forms": [{"form": "[Cr(H₂O)₅]²⁺", "spin": "quintet", "shape": "square pyramidal", "donors": {"H₂O": 5}, "free_energy_above_it_with_no_outer_waters_kJ_per_mol": {"ωB97M-V": 4.2, "PBE0-D3(BJ)": 0.2, "r²SCAN-D4": 0.4, "LC-ωPBE-D3(BJ)": -1.3}}, {"form": "[Cr(H₂O)₄]²⁺", "spin": "quintet", "shape": "square planar", "donors": {"H₂O": 4}, "free_energy_above_it_with_no_outer_waters_kJ_per_mol": {"ωB97M-V": 20.8, "PBE0-D3(BJ)": 12.7, "r²SCAN-D4": 15.7, "LC-ωPBE-D3(BJ)": 10.5}}], "B3LYP-D4_harmonic_wavenumbers_cm⁻¹": "36i 41 55 57 63 68 76 90 95 102 108 136 143 146 149 175 196 244 255 262 348 353 364 372 383 387 412 413 431 578 590 600 614 1572 1572 1581 1582 1586 1588 3739 3740 3741 3743 3758 3760 3811 3814 3815 3815 3838 3839", "B3LYP-D4_atoms_Å": "Cr 0.000 0.000 0.000; O 1.340 -0.460 -1.541; O 1.478 1.797 0.646; O -1.338 0.459 1.542; O 1.061 -1.301 1.253; O -1.399 -1.812 -0.762; O -1.058 1.299 -1.259; H 1.943 0.242 -1.836; H 0.976 -0.857 -2.350; H 1.071 2.675 0.708; H 1.939 1.677 1.491; H -1.942 -0.244 1.836; H -0.973 0.852 2.352; H 0.587 -1.692 2.006; H 1.546 -2.031 0.832; H -1.502 -2.555 -0.146; H -2.305 -1.566 -1.007; H -0.571 1.719 -1.987; H -1.581 2.004 -0.843", "its_clusters_with_outer_waters": [{"hydrogen_bonds_given_to_the_outer_waters": 12, "hydrogen_bonds_taken_from_them": 6, "ωB97M-V_charge_on_them_e": 0.57, "B3LYP-D4_bonds_to_the_centre_Å": {"H₂O": [2.075, 2.092, 2.093, 2.107, 2.522, 2.549]}, "ωB97M-V_chemical_potential_less_that_with_no_outer_waters_kJ_per_mol": -15.9}, {"hydrogen_bonds_given_to_the_outer_waters": 12, "hydrogen_bonds_taken_from_them": 5, "ωB97M-V_charge_on_them_e": 0.54, "B3LYP-D4_bonds_to_the_centre_Å": {"H₂O": [2.083, 2.095, 2.101, 2.101, 2.504, 2.521]}, "ωB97M-V_chemical_potential_less_that_with_no_outer_waters_kJ_per_mol": -22.1}, {"hydrogen_bonds_given_to_the_outer_waters": 12, "hydrogen_bonds_taken_from_them": 6, "ωB97M-V_charge_on_them_e": 0.53, "B3LYP-D4_bonds_to_the_centre_Å": {"H₂O": [2.092, 2.094, 2.101, 2.108, 2.5, 2.506]}, "ωB97M-V_chemical_potential_less_that_with_no_outer_waters_kJ_per_mol": -15.9}], "the_first_cluster's_B3LYP-D4_atoms_Å": "Cr 0.000 0.000 0.000; O 1.433 -0.372 -1.478; O 1.324 2.069 0.573; O -1.422 0.376 1.464; O 1.149 -1.081 1.376; O -1.098 -2.132 -0.863; O -1.178 1.150 -1.315; H 1.931 0.417 -1.804; H 1.131 -0.926 -2.246; H 0.811 2.905 0.504; H 1.584 1.953 1.510; H -2.287 -0.096 1.344; H -1.161 0.269 2.423; H 0.672 -1.701 1.993; H 1.906 -1.578 0.969; H -1.400 -2.690 -0.114; H -1.927 -1.767 -1.244; H -0.668 1.738 -1.930; H -1.739 1.782 -0.785; O 1.854 0.986 3.082; H 2.712 0.946 3.532; H 1.802 0.175 2.525; O 2.628 2.012 -1.786; H 2.388 2.128 -0.833; H 3.568 2.230 -1.876; O -2.294 -3.223 1.420; H -2.803 -4.046 1.475; H -2.954 -2.493 1.335; O -3.244 -0.633 -1.754; H -3.782 -0.642 -2.560; H -2.603 0.107 -1.843; O -3.718 -0.938 0.923; H -3.747 -0.810 -0.055; H -4.564 -0.618 1.270; O -2.455 2.799 0.393; H -2.149 2.156 1.063; H -1.729 3.459 0.325; O 0.452 -2.225 -3.121; H -0.114 -1.962 -3.863; H -0.167 -2.399 -2.374; O -0.187 4.262 -0.189; H 0.060 5.196 -0.104; H -0.055 4.025 -1.136; O 3.098 -2.164 -0.125; H 3.991 -1.836 0.060; H 2.719 -1.534 -0.776; O -0.268 -2.572 3.088; H 0.123 -3.352 3.509; H -1.040 -2.896 2.557; O -0.642 0.038 4.002; H 0.252 0.430 3.905; H -0.497 -0.927 3.885; O 0.253 3.019 -2.637; H 0.140 3.305 -3.556; H 1.197 2.750 -2.537"}], "run_times": ["a search by a learned potential (OrbMol-v2, with a cheap continuum), with single points by B3LYP-D4 in C-PCM water in PySCF, 4 runs (3 to 22 atoms): 18 to 240 s each on 8 vCPUs (AMD EPYC).", "relaxation of the likeliest forms by B3LYP-D4 in C-PCM water, in PySCF, 4 runs (16 to 22 atoms): 223 to 612 s each on 8 vCPUs (AMD EPYC).", "a search by a learned potential (OrbMol-v2, with a cheap continuum), with single points and forces by B3LYP-D4 in C-PCM water in PySCF, 2 runs (18 to 22 atoms): 289 to 297 s each on 8 vCPUs (AMD EPYC).", "relaxation of the likeliest forms by B3LYP-D4 in C-PCM water, in PySCF (3 atoms): 17 s on 4 vCPUs (AMD EPYC).", "vibrations by B3LYP-D4 in C-PCM water, in PySCF, 2 runs (2 to 3 atoms): 5 to 7 s each on 4 vCPUs (AMD EPYC).", "def2-TZVPD single points in PySCF, in four functionals in SMD water, and in ωB97M-V also in C-PCM and a vacuum, 11 runs (2 to 19 atoms): 5 to 581 s each on 4 vCPUs (AMD EPYC, Intel Xeon).", "vibrations by B3LYP-D4 in C-PCM water, in PySCF, 5 runs (13 to 19 atoms): 122 to 367 s each on 16 vCPUs (AMD EPYC, Intel Xeon).", "a search of outer waters by a learned potential (OrbMol-v2, with a cheap continuum), 6 runs (54 to 55 atoms): 842 to 1,303 s each on 32 vCPUs (AMD EPYC).", "relaxation with outer waters by B3LYP-D4 in C-PCM water, in PySCF, 9 runs (54 to 55 atoms): 780 to 1,340 s each on 16 vCPUs (AMD EPYC, Intel Xeon).", "vibrations with outer waters by B3LYP-D4 in C-PCM water, in PySCF, 18 runs (54 to 55 atoms): 1,365 to 2,467 s each on 32 vCPUs (AMD EPYC, Intel Xeon).", "def2-TZVPD single points in PySCF, in three functionals in SMD water, 6 runs (54 to 55 atoms): 1,279 to 1,925 s each on 16 vCPUs (AMD EPYC, Intel Xeon).", "a search of outer waters by a learned potential (OrbMol-v2, with a cheap continuum), with a closed-shell stand-in for the centre, 3 runs (55 atoms): 1,421 to 1,437 s each on 32 vCPUs (AMD EPYC).", "relaxation by B3LYP-D4 in C-PCM water, in PySCF (2 atoms): 17 s on 4 vCPUs (AMD EPYC)."]}